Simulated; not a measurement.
{"formula": "Cu2MoO4", "space_group": "Fd-3m", "property": "electronic permittivity and Born charges", "method": {"name": "HSE06 perturbation theory, with the ions held, on the structure from r²SCAN", "program": "dft", "known_error": "In our tests of HSE06 on 19 crystals without moments, the electronic permittivity was typically 2% from the measured one, and at worst 35% too low."}, "notes": ["The indices and the reflectance, at normal incidence, hold well below the gap and above the vibrations, and the polarisability is by Clausius and Mossotti's relation.", "Tensors have x along a and y in the plane of a and b, and a Born tensor is that of the atom at its site's listed position, with a row for each direction of the field.", "The structure's stability wasn't tested in HSE06.", "The remaining notes are on the crystal's structure and ground state.", "r²SCAN binds monovalent Cu in oxides too weakly against divalent Cu and the metal, by about 0.1 eV for each Cu atom in our test against measurement. So it makes Cu₂O unstable against CuO and Cu, though the real one is stable.", "r²SCAN puts Cu's and Ag's filled d levels too high, so such a compound's gap is typically 0.8 to 1.5 eV too narrow, and can close."], "caution": "Some of these results are doubtful; see the notes after them.", "structure": {"origin_choice": 2, "cell": {"a": 8.577}, "sites": [["Cu", "16c", 0, 0, 0], ["Mo", "8b", 0.375, 0.375, 0.375], ["O", "32e", 0.2531, 0.2531, 0.2531]], "relaxed_in": "r²SCAN", "starting_structure": "a calculated one from the Open Quantum Materials Database"}, "values": {"electronic_permittivity": 7.52, "refractive_index": 2.74, "principal_refractive_indices": [2.743, 2.743, 2.743], "birefringence": 0.0, "reflectance_below_the_gap": 0.217, "electronic_polarisability_Å3_per_formula_unit": 12.9, "electronic_permittivity_tensor": [[7.52, 0, 0], [0, 7.52, 0], [0, 0, 7.52]], "born_charges_e": [{"site": "Cu", "mean": 1.15, "tensor": [[1.15, -0.11, -0.11], [-0.11, 1.15, -0.11], [-0.11, -0.11, 1.15]]}, {"site": "Mo", "mean": 3.94}, {"site": "O", "mean": -1.56, "tensor": [[-1.56, -0.83, -0.83], [-0.83, -1.56, -0.83], [-0.83, -0.83, -1.56]]}]}, "ground_state": {"method": "r²SCAN", "program": "dft", "energy_above_hull_meV_per_atom": 104, "magnetic_order": "none"}, "notes_on_the_results": {"notes": ["Where the gap without exact exchange is narrow or closed, as it is here, HSE06's electronic permittivity can be far off."]}, "run_times": {"this_property": ["HSE06 single point (14 atoms, 4×4×4 k-mesh): 15 s on 16 vCPUs (AMD EPYC).", "HSE06 DFPT permittivity and Born charges with their ground state (14 atoms, 4×4×4 k-mesh, further k-points of its own for the field's response): 51 s on 16 vCPUs (AMD EPYC).", "Together these used 18 vCPU-minutes."]}}